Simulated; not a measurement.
{"formula": "Ba2YGaTe5", "space_group": "Cmc2_1", "property": "relaxed structure and ground state", "method": {"name": "optB86b-vdW", "program": "VASP 6.6.1", "in_general": "The crystal is relaxed with density functional theory in VASP, a plane-wave PAW code, using optB86b-vdW, a nonlocal van der Waals functional, with spin. DFT starts from a learned potential's guess (PET-MAD or PET-OMat) where that lies near the starting structure, and from the starting structure too where the guess goes far. A few collinear magnetic orders are tried wherever a moment survives, and the relaxation keeps the starting symmetry unless such an order lowers it. All this is at 0 K, for perfectly ordered crystals, without zero-point energy, spin–orbit coupling or a Hubbard U. VASP gives the energies, forces and stresses, and our own optimiser moves the atoms and the cell, with the stress corrected for the finite cutoff.", "caveats": ["Spin–orbit coupling, which is left out, may narrow or close this gap. In our tests on 257 tellurides, pooled over methods from PBE and r²SCAN to hybrids and G₀W₀, it took 0.2 eV off the gap in the median, and up to 0.6."]}, "values": {"volume_Å3_per_atom": 34.97, "density_g_per_cm3": 5.65, "formation_energy_eV_per_atom": -1.349, "band_gap_eV": 0.31, "least_direct_gap_eV": 0.31, "magnetic_order": "none"}, "structure": {"cell": {"a": 4.478, "b": 20.118, "c": 13.976}, "sites": [["Ba", "4a", 0, 0.1202, 0], ["Ba", "4a", 0, 0.1274, 0.3654], ["Y", "4a", 0, 0.2078, 0.6655], ["Ga", "4a", 0, 0.4401, 0.2564], ["Te", "4a", 0, 0.0473, 0.6446], ["Te", "4a", 0, 0.2947, 0.0193], ["Te", "4a", 0, 0.3112, 0.3205], ["Te", "4a", 0, 0.3556, 0.6813], ["Te", "4a", 0, 0.498, 0.9205]], "relaxed_in": "optB86b-vdW", "starting_structure": "a measured one from the Crystallography Open Database", "before_relaxation": {"space_group": "Cmc2_1", "cell": {"a": 4.441, "b": 20.035, "c": 14.053}, "sites": [["Ba", "4a", 0, 0.1209, 0], ["Ba", "4a", 0, 0.1275, 0.3618], ["Y", "4a", 0, 0.2049, 0.6622], ["Ga", "4a", 0, 0.4413, 0.2583], ["Te", "4a", 0, 0.0449, 0.6501], ["Te", "4a", 0, 0.296, 0.0171], ["Te", "4a", 0, 0.3128, 0.3164], ["Te", "4a", 0, 0.3527, 0.6797], ["Te", "4a", 0, 0.4982, 0.919]]}}, "measured": ["Measured at 153 K: a = 4.441 Å, b = 20.035 Å and c = 14.053 Å (Yin et al., Inorganic Chemistry, 2012; COD 4330899). The relaxed volume is 0.7% larger. In the measured cell, the relaxed fractional coordinates put every atom within 0.11 Å of its measured place."], "notes_on_the_results": {"notes": ["Relaxed Ba₂YGaTe₅: space group Cmc2_1, 18 atoms in the primitive cell, 34.97 Å³ per atom, 5.65 g/cm³", "Neighbours: Ba1 has 8 Te at 3.42 to 3.93 Å. Ba2 has 8 Te (7 at 3.43 to 3.75 and 1 at 4.22 Å) [1 more Te at 4.68 Å]. Y has 6 Te at 2.98 to 3.24 Å [YTe₆ octahedron, angles 86 to 95°]. Ga has 4 Te (1 at 2.61 and 3 at 2.74 Å) [GaTe₄ tetrahedron, angles 99 to 117°]. Te1 has 2 Ga at 2.74 Å (109° apart), 1 Y at 3.24 Å and 2 Ba at 3.93 and 4.22 Å. Te2 has 2 Y at 3.03 Å (95° apart) and 3 Ba (2 at 3.48 and 1 at 3.52 Å). Te3 has 1 Ga at 2.74 Å, 2 Y at 3.14 Å and 3 Ba (2 at 3.63 and 1 at 3.75 Å). Te4 has 1 Y at 2.98 Å and 4 Ba (2 at 3.42 and 2 at 3.43 Å). Te5 has 1 Ga at 2.61 Å and 4 Ba (2 at 3.46 and 2 at 3.51 Å). The shortest Y–Ga distance is 3.93 Å.", "Formation energy: −1.349 eV per atom, from bcc Ba (space group Im-3m), hcp Y (space group P6_3/mmc), α-Ga (space group Cmce) and trigonal Te (space group P3_121).", "Magnetism: no moments survive from a start with parallel spins.", "Band gap (optB86b-vdW): 0.31 eV, direct, at Γ. Spin–orbit coupling, which is left out, may narrow or close this gap. In our tests on 257 tellurides, pooled over methods from PBE and r²SCAN to hybrids and G₀W₀, it took 0.2 eV off the gap in the median, and up to 0.6."]}, "run_times": {"this_calculation": ["VASP, optB86b-vdW single point, 3 runs (18 atoms): from 2.3 min (10 k-points, spin-polarised, light settings) to 4.9 min (80 k-points) on 32 vCPUs, summing to 12 min.", "The learned potential PET-OMat, finite-difference Hessian to precondition DFT's relaxation (18 atoms): 9 s on 4 vCPUs (Intel Xeon).", "VASP, optB86b-vdW relaxation (18 atoms, 20 k-points, 16 steps): 33 min on 32 vCPUs (Intel Xeon).", "VASP, optB86b-vdW single point with band energies (18 atoms, 40 k-points, bands at 75 k-points): 12 min on 32 vCPUs (AMD EPYC).", "Together these used 31 vCPU-hours."]}}